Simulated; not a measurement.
{"formula": "SrTe2F10", "space_group": "C2/c", "property": "point defect", "of": {"defect": "Sr on Te's site"}, "method": {"name": "r²SCAN+rVV10 supercell at one k-point, searched from several starting structures in PBEsol, corrected for its size, and set against HSE06's band edges", "program": "VASP 6.6.1, with our DFT code for the band edges and the permittivity, and pydefect 0.10.1 for the correction"}, "notes": ["Charges from 0 to −2 were calculated, in a supercell of 78 atoms whose images lie 9.8 Å apart. There, at one mean-value k-point, away from Γ, VASP relaxed seven defect structures with PBEsol, and then, with r²SCAN+rVV10, the best at each charge that the defect held. A relaxation stops, often at its first step in the second functional, once it is predicted to gain under 4 meV more in the first or 8 meV in the second, and that gain is counted. One that runs out of steps may have up to 50 meV left. The size correction (after Kumagai and Oba) uses a static permittivity of 7.6 to 13.2 by axis.", "Only the nearest neighbours are listed, so longer bonds may be left out.", "The remaining notes are on the crystal's structure and ground state.", "The gap of a halide in r²SCAN+rVV10 is typically 25 to 35% too narrow, by our tests."], "caution": "Some of these results are doubtful; see the notes after them.", "structure": {"cell": {"a": 16.938, "b": 4.642, "c": 9.758, "beta": 110.91}, "sites": [["Sr", "4e", 0, 0.0509, 0.25], ["Te", "8f", 0.1578, 0.4648, 0.5598], ["F", "8f", 0.0587, 0.251, 0.5502], ["F", "8f", 0.0692, 0.4181, 0.8636], ["F", "8f", 0.1055, 0.2657, 0.1567], ["F", "8f", 0.1653, 0.1006, 0.4532], ["F", "8f", 0.2019, 0.2629, 0.7459]], "relaxed_in": "r²SCAN+rVV10", "starting_structure": "a calculated one from the Open Quantum Materials Database"}, "values": {"stable_charges": null, "transition_levels": null, "formation_energy_with_fermi_level_at_valence_band_top_eV": null, "formation_energy_with_fermi_level_in_mid_gap_eV": null}, "ground_state": {"method": "r²SCAN+rVV10", "program": "our DFT code", "energy_above_hull_meV_per_atom": 0, "magnetic_order": "none"}, "notes_on_the_results": {"notes": ["The band edges are HSE06's, by our DFT code, 6.6 eV apart. Aligned by the mean electrostatic potential, HSE06's valence-band top lies 0.64 eV below r²SCAN+rVV10's, and its conduction-band bottom 0.41 eV above r²SCAN+rVV10's, whose gap is 5.51 eV with the supercell's settings. These values leave out spin–orbit coupling, which narrows the ground state's gap by 0.10 eV. Unless it is said below, a deep level stays put while those edges move, so its depth changes by that edge's shift.", "The defect's levels aren't settled, since at a charge of 0 a run didn't finish or didn't settle.", "The study goes on without counting those runs of the defect, so none of the numbers below is settled. That leaves no calculated state at a charge of 0, though one there may be stable. It may lie far lower, so any formation energy below may be far too high, and any charge beyond those that were calculated is a guess. As the Fermi level rises through the gap, the defect's charge goes from 0 to −1, then −2. (0/−1) isn't settled: at a charge of 0, a state that holds its hole may be missing. (−1/−2) lies 2.87 eV above the valence-band top and 3.69 eV below the conduction-band bottom: its hole traps itself on and around one Te (one with 6 F neighbours). That comes from the closed shell's own orbital, counted from the band edge, which avoids the self-interaction that spreads such a carrier. This level moves with that edge, so HSE06's shift is no part of its depth. In our tests a carrier that spreads this far over its neighbours came out 0.2 to 0.3 eV too deep in a cell of the usual size. It isn't known whether the defect can turn positive.", "At a charge of −2, it has 7 F at 2.31 to 2.70 Å, where Te had 5 F at 1.92 to 2.04 Å, and lies 0.4 Å off the site, and one F atom has moved 0.7 Å away from the defect's site. At a charge of −1 the defect has the trapped hole. 33% of its orbital is on one Te, with 54% in all on four F nearby. The Te's 6 bonds to F, of 1.95 to 2.17 Å, shorten by between 0.05 and 0.19 Å.", "Formation energy, not settled: 0.71 eV with the Fermi level in mid-gap (4.15 eV or less at the valence-band top and −5.85 eV at the conduction-band bottom), under the conditions of growth that favour the defect most, with chemical potentials, counted from the elements at 0 K, of −8.88 eV for Sr and −3.66 eV for Te, in equilibrium with solid SrF₂ from the Materials Project and solid TeF₆ from the Materials Project. Under the conditions that favour it least, it costs 2.43 eV more. Where the energy is below zero, the defect would form until it had moved the Fermi level.", "At a charge of −1 the defect can capture an electron from the conduction-band bottom, which frees 3.69 eV. Its luminescence isn't settled, since its levels aren't, so these numbers are only for information. The atoms then move, by 6.4 amu^½ Å in mass-weighted distance, and give 1.78 eV to phonons, so the emission peaks at 1.91 eV. Of that relaxation, 0.49 eV is the correction for the cell's size, mostly for the ions' polarisation beyond it. The motion and its forces are only those within the cell. By the forces that set off that motion, the phonons' mean energy is 65 meV, and so the Huang–Rhys factor is 27. That makes the band 0.80 eV wide at half its height in the cold, and 0.87 eV at 300 K. The two states' parabolas cross 0.51 eV up, which is the classical barrier to capture without light. Any error in HSE06's gap passes into these energies.", "At a charge of 0 at least one starting structure didn't settle, or rearranged the whole cell, and is left out."], "on_the_method": {"known_error": "This sort of defect wasn't checked systematically, but donors' levels deeper than 0.1 eV were 0.4 eV from measured ones on average, and anion vacancies' 0.6 eV; formation energies were 0.5 eV off for Schottky and Frenkel pairs, nearly all in halides, and a like calculation of neutral oxygen vacancies was 0.8 eV off."}}, "run_times": {"this_property": ["Our DFT code, r²SCAN single point (26 atoms, 36 k-points): 19 s on 4 vCPUs (AMD EPYC).", "Our DFT code, r²SCAN single point (26 atoms, 108 k-points): 11 s on 16 vCPUs (AMD EPYC).", "Our DFT code, r²SCAN single point with band energies, 3 runs (26 atoms, 36 k-points): from 8 s (bands at 15 k-points) to 17 s (bands at 33 k-points) on 16 vCPUs (AMD EPYC), summing to 38 s.", "Our DFT code, HSE06 single point with band energies (26 atoms, 16 k-points, bands at 4 k-points): 89 s on 16 vCPUs (AMD EPYC).", "Our DFT code, r²SCAN single point with band energies (26 atoms, 60 k-points, bands at 4 k-points): 8 s on 16 vCPUs (AMD EPYC).", "Our DFT code, r²SCAN DFPT Γ-point phonons, permittivity and Born charges with their ground state (26 atoms, 36 k-points, further k-points of its own for the field's response): 61 s on 16 vCPUs (AMD EPYC).", "pydefect, finite-size charge corrections, 15 runs: 2 to 4 s each on 4 vCPUs, summing to 45 s.", "Its runs, timed or not, include those on the perfect crystal, and any on an element, but not those behind its hull of competing phases."]}}